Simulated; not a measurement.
{"formula": "Rb6Ge2O7", "space_group": "P2_1/c", "property": "spin–orbit splittings at the band edges", "method": {"name": "r²SCAN with spin–orbit coupling", "program": "dft", "known_error": "In our tests on 11 semiconductors with no atom heavier than tellurium, r²SCAN's split-off energies were typically 5% under the measured ones (in Carrier and Wei, arXiv:cond-mat/0403409), while its gaps are usually too narrow, and its spin splittings have had only one test against measurement (Sakano et al., arXiv:1205.3005)."}, "notes": ["The bands, and so the gap, were made self-consistent with spin–orbit coupling, with no atom moved.", "The crystal has an inversion, which with time reversal keeps every level twofold, so no band's spins are split.", "The remaining notes are on the crystal's structure and ground state.", "The gap in r²SCAN is typically 20 to 30% too narrow, by our tests."], "structure": {"cell": {"a": 6.833, "b": 9.439, "c": 11.531, "beta": 124.71}, "sites": [["Rb", "4e", 0.1019, 0.2155, 0.2207], ["Rb", "4e", 0.2932, 0.5257, 0.0453], ["Rb", "4e", 0.465, 0.1475, 0.0829], ["Ge", "4e", 0.1773, 0.638, 0.6285], ["O", "2a", 0, 0, 0], ["O", "4e", 0.0076, 0.2123, 0.4351], ["O", "4e", 0.2409, 0.5829, 0.7914], ["O", "4e", 0.4338, 0.6599, 0.6299]], "relaxed_in": "r²SCAN", "starting_structure": "a calculated one from the Materials Project"}, "values": {"r²SCAN_gap_without_the_coupling_eV": 3.61, "r²SCAN_gap_with_the_coupling_eV": 3.61, "valence_top_at": "Γ", "conduction_bottom_at": "Γ", "valence_spin_splitting_meV": 0, "valence_spin_splitting_coefficient_α_eV_Å": 0, "conduction_spin_splitting_meV": 0, "conduction_spin_splitting_coefficient_α_eV_Å": 0}, "ground_state": {"method": "r²SCAN", "program": "dft", "energy_above_hull_meV_per_atom": 0, "magnetic_order": "none"}, "notes_on_the_results": {"notes": ["Without the coupling, neither edge is a threefold level that lies clear of the other bands, so no split-off energy is given."]}, "run_times": {"this_property": ["r²SCAN+SOC single point with band energies (30 atoms, 16 k-points, with a search for the band edges over many further k-points): 41 s on 16 vCPUs (AMD EPYC)."]}}